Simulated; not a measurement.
{"formula": "MgCoSb", "space_group": "R-3m", "property": "Mössbauer parameters", "of": {"nucleus": "121Sb"}, "method": {"name": "r²SCAN", "program": "dft", "known_error": "In our tests its isomer shifts missed 16 measured ones by 0.5 mm/s on average, and its quadrupole couplings missed 83 measured ones of various elements, three of them Sb's, by 10% in the median."}, "notes": ["The parameters are for atoms at rest. Velocities are for the γ ray of 37.13 keV. The coupling is eQVzz, for the ground level's tabulated quadrupole moment Q of −543 mb (Stone, IAEA, INDC(NDS)-0833, 2021). A site's number counts its element's sites in the structure's order.", "The hyperfine field rests on the calculated magnetic order, leaves out its orbital and dipolar parts, and isn't given as a value. At Sb in Pd₂MnSb it was 15% too large (Phys. Rev. C 13, OSTI 7362589).", "The isomer shift is against InSb, from the density at the nucleus by a straight line that is fitted to the measured shifts of 16 sites. In our tests that line put InSb itself at +0.47 mm/s, and not at zero. How well it ranks similar crystals hasn't been tested.", "Spin–orbit coupling is left out, which can move the gradients at and beside Sb. In our tests it moved some heavy elements' by next to nothing, and Bi's in Bi₂Se₃ by over half.", "The gradients are those of the magnetic state, whose order, uneven filling of the orbitals or slight distortion can give a site a gradient or an asymmetry that the structure's symmetry forbids.", "Where the asymmetry is near 1, the signs and Vzz's axis say little.", "The remaining notes are on the crystal's structure and ground state.", "r²SCAN puts the magnetic metals Cr, Fe and Co too low in energy beside many of their compounds, so one that has been made can seem unstable, most of all where that element is among its competing phases.", "r²SCAN can give a metal moments that are too large, or that the real one lacks, and can choose the wrong order."], "caution": "The crystal's structure or ground state is in some doubt; see the notes after the results.", "values": {"sites": {"Sb1": {"isomer_shift_mm_per_s": 2.52, "quadrupole_coupling_mm_per_s": -4.06, "Vzz_1e21_V_per_m2": 9.25, "asymmetry": 0.23, "Vzz_axis": "at 78° to its shortest bond (to Co)", "contact_hyperfine_field_T": null}, "Sb2": {"isomer_shift_mm_per_s": 1.81, "quadrupole_coupling_mm_per_s": 2.27, "Vzz_1e21_V_per_m2": -5.18, "asymmetry": 0.83, "Vzz_axis": "at right angles to c", "contact_hyperfine_field_T": null}}, "mean_isomer_shift_mm_per_s": 2.17}, "structure": {"cell": {"a": 4.318, "c": 20.074}, "sites": [["Mg", "6c", 0, 0, 0.2382], ["Co", "6c", 0, 0, 0.3699], ["Sb", "3a", 0, 0, 0], ["Sb", "3b", 0, 0, 0.5]], "relaxed_in": "r²SCAN", "starting_structure": "a calculated one from the Alexandria database"}, "ground_state": {"method": "r²SCAN", "program": "dft", "energy_above_hull_meV_per_atom": 165, "magnetic_order": "antiferromagnetic"}, "notes_on_the_results": {"notes": ["At Sb1 the calculation gives a contact hyperfine field of zero.", "At Sb2 the calculation gives a contact hyperfine field of size 7.3 T.", "By Löwdin's projections, Sb1's valence shell holds 1.65 s and 4.04 p electrons, of which the p orbital along the axis of Vzz holds 1.32 electrons, and the two across it 1.36 each on average; Sb2's valence shell holds 1.74 s and 4.61 p electrons, of which the p orbital along the axis of Vzz holds 1.60 electrons, and the two across it 1.50 each on average. These counts move charge from anions to cations, so they compare only between sites with like neighbours, and to about 0.03 electron. In our tests an imbalance of under 0.2 electron followed the gradient poorly. In a few test crystals an s electron was worth about −19 mm/s of shift, and a p electron +1.", "The remaining notes are on the crystal's structure and ground state.", "Another structure of this formula, one from Alexandria in space group P4/nmm, lies 68 meV per atom below the crystal.", "In its magnetic order, a distortion strains the crystal by up to 0.3% and shifts atoms by up to 0.02 Å, which is averaged out in the structure that is given."]}, "run_times": {"this_property": ["r²SCAN single point with electric field gradients, 2 runs (12 atoms, spin-polarised): 25 s (432 k-points) and 2.0 min (972 k-points) on 16 vCPUs.", "r²SCAN single point (12 atoms, 432 k-points, spin-polarised): 82 s on 16 vCPUs (Intel Xeon).", "Together these used 61 vCPU-minutes."]}}